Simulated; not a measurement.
{"formula": "BaMgZnIn2", "space_group": "I-4m2", "property": "orbital make-up of the electronic states", "method": {"name": "r²SCAN, with Löwdin's projections of the states", "program": "our DFT code", "known_error": "In our tests on 61 crystals, our DFT code and VASP agreed within 0.05 eV on a centre and 1 point on a share nine times in ten, but another choice of orbitals often changes a share by 10 to 60% of itself, and typically moves a centre by 0.1 eV, or by 0.3 for an early metal's d and 0.7 for a metal's p."}, "notes": ["Our DFT code projects the states on free atoms' orbitals, made orthogonal by Löwdin's method, and our own script averages over energy, so counts and shares are approximate.", "A shell's centre is the mean energy of the middle 80% of its filled states, over all its element's atoms, and its marks are the means around their 10% and 90% points. Its count includes its share of the bonds, so a formally empty shell has one too.", "In our tests against measurement (in arXiv:1505.05245 and arXiv:2007.11150), r²SCAN put the d states of Zn and Cd 1.6 to 3.2 eV too high.", "Energies are from the Fermi level, and states are counted down to −17 eV. A shell may have gaps between its marks, so its centre is a mean and needn't be a level. Weight in a distant band can pull a mark far out, and the centre too.", "Densities of states are of both spins, and are converged to about 5%, except beside narrow peaks and in dips. Those at the Fermi level are averaged over about 0.1 eV, so beside a steep edge they take in its tail.", "The rest of the states lies in shells that aren't named, such as most elements' outer s, or in no orbital, as between the atoms. Most metals' empty p shells aren't projected on, so their neighbours' counts and shares take in part of that weight.", "The empty d shell of Ba is projected on for the shares, and not for the counts.", "The d shell of Ba is wide enough to take in part of the neighbours' states, so its weight at the Fermi level can be too high.", "These states are calculated without spin–orbit coupling, which would split Ba 5p and In 5p."], "values": {"filled_shells": {"Ba 5p": {"electrons_per_atom": 6.0, "centre_eV": -13.68, "lower_mark_eV": -13.8, "upper_mark_eV": -13.5}, "Zn 3d": {"electrons_per_atom": 10.0, "centre_eV": -7.15, "lower_mark_eV": -7.3, "upper_mark_eV": -7.0}, "In 5s": {"electrons_per_atom": 1.5, "centre_eV": -5.43, "lower_mark_eV": -7.4, "upper_mark_eV": -1.9}, "In 5p": {"electrons_per_atom": 3.2, "centre_eV": -1.74, "lower_mark_eV": -5.2, "upper_mark_eV": -0.3}}, "states_at_the_fermi_level_per_eV_per_atom": 0.4, "mean_states_per_eV_per_atom_in_ranges_from_the_fermi_level": {"−1.5 to 0 eV": 0.57, "−0.3 to 0 eV": 0.49, "0 to 0.3 eV": 0.38, "0 to 1.5 eV": 0.3}, "shares_at_the_fermi_level_percent": {"In 5p": 59, "Ba 5d": 25, "In 5s": 4, "the rest": 11}, "states_at_the_fermi_level_per_eV_per_atom_of_its_element": {"Ba 5d": 0.5, "Zn 3d": 0.008, "In 5s": 0.04, "In 5p": 0.59}}, "structure": {"cell": {"a": 4.788, "c": 12.102}, "sites": [["Ba", "2a", 0, 0, 0], ["Mg", "2c", 0, 0.5, 0.25], ["Zn", "2d", 0, 0.5, 0.75], ["In", "4e", 0, 0, 0.3795]], "relaxed_in": "r²SCAN", "starting_structure": "a calculated one from the Alexandria database"}, "ground_state": {"method": "r²SCAN", "program": "our DFT code", "energy_above_hull_meV_per_atom": 68, "magnetic_order": "none"}, "notes_on_the_results": {"notes": ["Within 1.5 eV of the Fermi level the density of states, per eV and atom and averaged over about 0.1 eV, is highest (0.90) at −0.75 eV. It stays above half of that from −1.03 to −0.08 eV. Within 1.5 eV of the Fermi level it is lowest (0.18) at +0.90 eV."]}, "run_times": {"this_property": ["Our DFT code, r²SCAN single point with density of states, 2 runs (5 atoms, 8×8×8 k-mesh, 15×15×15 k-mesh for the density of states): 54 to 60 s each on 4 vCPUs (AMD EPYC).", "Of these, the runs added for the analysis of the shells (methods run: r²SCAN) used 3.6 vCPU-minutes.", "Of these, the runs added for the analysis of the Fermi level (methods run: r²SCAN) used 4.0 vCPU-minutes.", "A calculation may also rest on runs that weren't added for it."]}}